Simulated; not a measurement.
{"formula": "Ba4Nb2TeO12", "space_group": "R3m", "property": "lattice thermal conductivity", "of": {"temperature_K": 600}, "method": {"name": "the phonons' Boltzmann equation with three-phonon, four-phonon and isotope scattering, and wave-like tunnelling between branches, on forces from r²SCAN", "program": "The DFT code, phono3py 4.13 and FourPhonon 1.3, with our own scripts for the force constants", "known_error": "In our test of r²SCAN near 300 K on 7 crystals with such strongly damped phonons, it was typically a factor of 1.4 from the measured value, and mostly too low."}, "notes": ["The crystal is taken as perfectly ordered, and any mixing of its elements on one kind of site, as in a solid solution, would usually lower the conductivity, and greatly if their masses differ widely.", "The conductivity is a mean over directions, for the perfect lattice as it is at 0 K, whether or not that survives to this temperature.", "The force constants were fitted to the forces in 74 randomly displaced supercells, with Born charges found by perturbation theory with r²SCAN.", "The strongest bonds set the cubic forces' share, which says little of a loosely held atom.", "The carriers' medians are weighted by the heat that each mode carries, and that of the free path needn't be the product of the other two. These medians follow whichever modes still carry the heat, so more scattering can raise them.", "Branches are counted from the lowest at each wavevector.", "The phonons' mesh has 441 wavevectors, and a listed mode's share of the heat is that of all its equivalent wavevectors together. The modes nearest Γ also stand for the longer waves that the mesh misses, so their shares, and those of the lowest frequencies, depend on the mesh.", "Tunnelling between branches is in the conductivity, and is left out of the shares of the heat and of the medians.", "An element's sites are numbered in the order in which the structure lists them.", "Wavevectors q are in the reciprocal axes of the conventional cell.", "The values leave out spin–orbit coupling.", "The remaining notes are on the crystal's structure and ground state.", "In a wide-gap oxide of Ti, V, Nb, Ta, Mo or W, the gap in r²SCAN is typically 0 to 15% below the measured edge of absorption, by our tests."], "caution": "Some of these results are doubtful; see the notes after them.", "values": {"conductivity_W_per_m_K": 1.4, "conductivity_by_axis_W_per_m_K": {"a": 1.6, "b": 1.6, "c": 1.2}, "isotopically_pure_conductivity_W_per_m_K": 1.5, "conductivity_in_100_nm_grains_W_per_m_K": 1.3, "conductivity_by_axis_within_one_100_nm_grain_W_per_m_K": {"a": 1.5, "b": 1.5, "c": 1.0}, "frequency_below_which_heat_is_carried_in_100_nm_grains_cm-1": {"50%": 55, "90%": 248}, "percent_of_heat_by_the_lowest_three_branches_in_100_nm_grains": 64, "lattice_thermal_diffusivity_mm2_per_s": 0.54, "isochoric_heat_capacity_MJ_per_m3_K": 2.68, "heat_carriers": {"median_free_path_nm": 11, "median_speed_km_per_s": 2.7, "median_lifetime_ps": 3.2, "percent_of_heat_capacity_that_carries_half_the_heat": 0.46}, "frequency_below_which_heat_is_carried_cm-1": {"50%": 54, "90%": 195}, "percent_of_heat_by_frequency_cm-1": {"0 to 50": 42, "50 to 100": 36, "100 to 150": 6, "150 to 200": 6, "200 to 250": 1, "250 to 300": 2, "300 to 350": 3, "over 350": 4}, "percent_of_heat_by_branch": {"1": 21, "2": 23, "3": 25, "4": 4, "5": 3, "6": 1, "7 to 57": 23}, "modes_that_carry_the_most_heat": [{"branch": 3, "at": "q = (0, 0, 1/3)", "equivalent_wavevectors": 2, "frequency_cm-1": 20, "speed_km_per_s": 5.0, "lifetime_ps": 39, "percent_of_heat": 5.6}, {"branch": 3, "at": "q = (1/7, 0, 0)", "equivalent_wavevectors": 6, "frequency_cm-1": 54, "speed_km_per_s": 5.0, "lifetime_ps": 3.9, "percent_of_heat": 5.1}, {"branch": 1, "at": "q = (1/7, 0, 0)", "equivalent_wavevectors": 6, "frequency_cm-1": 28, "speed_km_per_s": 3.0, "lifetime_ps": 8.1, "percent_of_heat": 3.8}, {"branch": 3, "at": "q = (0, 1/7, 1/3)", "equivalent_wavevectors": 6, "frequency_cm-1": 54, "speed_km_per_s": 4.7, "lifetime_ps": 3.7, "percent_of_heat": 3.5}, {"branch": 3, "at": "q = (1/7, 0, 1/3)", "equivalent_wavevectors": 6, "frequency_cm-1": 58, "speed_km_per_s": 5.0, "lifetime_ps": 3.2, "percent_of_heat": 3.5}, {"branch": 2, "at": "q = (1/7, 0, 0)", "equivalent_wavevectors": 6, "frequency_cm-1": 30, "speed_km_per_s": 3.1, "lifetime_ps": 6.9, "percent_of_heat": 3.4}, {"branch": 1, "at": "q = (0, 1/7, 1/3)", "equivalent_wavevectors": 6, "frequency_cm-1": 32, "speed_km_per_s": 3.0, "lifetime_ps": 7.7, "percent_of_heat": 3.1}, {"branch": 2, "at": "q = (1/7, 0, 1/3)", "equivalent_wavevectors": 6, "frequency_cm-1": 29, "speed_km_per_s": 2.7, "lifetime_ps": 9.1, "percent_of_heat": 3.0}], "heat_capacity_weighted_anharmonic_linewidth_percent_of_frequency": 5.3, "cubic_forces_at_classical_thermal_displacements_percent_of_harmonic": 21, "four_phonon_percent_of_heat_carrying_phonons_scattering": 15, "tunnelling_percent_of_conductivity": 39}, "structure": {"cell": {"a": 5.793, "c": 28.393}, "sites": [["Ba", "3a", 0, 0, 0], ["Ba", "3a", 0, 0, 0.1478], ["Ba", "3a", 0, 0, 0.4228], ["Ba", "3a", 0, 0, 0.576], ["Nb", "3a", 0, 0, 0.2854], ["Nb", "3a", 0, 0, 0.8642], ["Te", "3a", 0, 0, 0.7063], ["O", "9b", 0.161, 0.839, 0.7402], ["O", "9b", 0.1695, 0.8305, 0.5023], ["O", "9b", 0.1711, 0.8289, 0.9172], ["O", "9b", 0.1721, 0.8279, 0.3299]], "relaxed_in": "r²SCAN", "starting_structure": "a guess, made by putting other elements into another crystal's structure, and relaxing or resizing it with learned potentials"}, "ground_state": {"method": "r²SCAN", "program": "dft", "energy_above_hull_meV_per_atom": 1, "magnetic_order": "none"}, "notes_on_the_results": {"notes": ["The conductivity would be 12% higher without four-phonon scattering, and 1% lower in the relaxation-time approximation.", "Our own correction for the longest sound waves, which phono3py's mesh samples poorly, gives 7% of the conductivity.", "The grains' walls are taken to scatter every phonon. The conductivity in grains includes 0.57 W/(m K) of tunnelling, which was calculated again with the walls' scattering added to the modes' widths. The values by axis within one grain include tunnelling.", "Tunnelling isn't calculated again for the mean values without four-phonon scattering and with one isotope of each element, but is held at 0.57 W/(m K).", "By the fitted force constants, the lowest optical mode at Γ is 80 cm⁻¹, moving the atoms mostly perpendicular to c, with 83% of its kinetic energy on Ba (52% on Ba2 and 15% on Ba3); and the lowest mode of the waves that double the cell, at q = (0, 0, 3/2), is 42 cm⁻¹, moving the atoms mostly perpendicular to c, with 47% of its kinetic energy on Ba (23% on Ba1 and 12% on Ba4), 22% on O, 16% on Te and 15% on Nb (12% on Nb1). A mode can be low because its atoms are heavy, so these shares needn't show which atom is held most loosely.", "At 600 K its phonons are strongly damped. Heat then also shifts their frequencies, which is left out, and can change the value by a third or more.", "A separate calculation of its harmonic spectrum, by frozen waves, found no imaginary mode at its own wavevectors."]}, "run_times": {"this_property": ["Drawing of randomly displaced supercells: 3 s on 4 vCPUs (AMD EPYC).", "r²SCAN single point, 78 runs: from 8 s (76 atoms, 3 k-points) to 27 s (95 atoms, 2×2×2 k-mesh) on 16 vCPUs, summing to 20 min.", "r²SCAN DFPT permittivity and Born charges with their ground state (19 atoms, 32 k-points, further k-points of its own for the field's response): 22 s on 16 vCPUs (AMD EPYC).", "phono3py and FourPhonon, phonon Boltzmann transport with three-phonon scattering and randomly sampled four-phonon processes, after a fit of force constants to given forces (19 atoms, 441 three-phonon q-points): 9.9 min on 16 vCPUs (AMD EPYC).", "Together these used 8.0 vCPU-hours."]}}